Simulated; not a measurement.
{"formula": "NdPdScTe3", "space_group": "P2_1/m", "property": "relaxed structure and formation energy", "method": {"name": "r²SCAN+rVV10", "program": "our DFT code"}, "notes": ["A learned potential took the relaxation's first steps, and DFT finished it. No distortion of lower symmetry was looked for, except any that an order of spins or orbitals brings, so the crystal may be unstable against one.", "The values with spin–orbit coupling rest on a further run, with no atom moved. All the others leave it out. In our tests on six compounds, our DFT code and VASP differed by 0.01 eV per atom on average in the coupling's effect on the formation energy. The coupling's change in the states at the Fermi level is from a coarse mesh of k-points, which in our tests left it up to 0.06 per eV per atom off.", "The hull is built from a list of measured and predicted phases of these elements, in the same method. Most of those were relaxed by a learned potential and then loosely by DFT, which in a few left the potential's cell as it was.", "A label such as Te1 counts that element's sites, in the structure's order.", "Our list of phases has no other structure of this formula, so none was compared.", "Nd is calculated as trivalent, with its 4f electrons held in the core, so their moment and levels are left out. Its PAW file is pslibrary's, regenerated with an added f projector that was set by agreement with VASP.", "Holding 4f in the core leaves false steps in formation energy from one lanthanide to the next. The energy above the hull mostly cancels these steps. A frozen 4f shell overstates the lanthanides' contraction.", "Its values with spin–orbit coupling are our DFT code's without it, plus the changes that VASP finds in r²SCAN, since our DFT code can't add it with our PAW files that hold 4f electrons in the core."], "caution": "Some of these results are doubtful; see the notes after them.", "values": {"formation_energy_eV_per_atom": -1.377, "energy_above_hull_meV_per_atom": 0, "band_gap_eV": 0.0, "states_at_fermi_level_per_eV_per_atom": 0.06, "unenhanced_sommerfeld_coefficient_mJ_per_K2_per_mol_of_atoms": 0.15, "density_g_per_cm3": 7.09, "volume_Å3_per_atom": 26.5, "magnetic_order_without_4f_moments": "none", "formation_energy_with_spin_orbit_eV_per_atom": -1.363, "band_gap_with_spin_orbit_eV": 0.0, "states_at_fermi_level_with_spin_orbit_per_eV_per_atom": 0.06, "dimensions_of_bonding": 3, "is_polar": false, "nearest_neighbours_Å": {"Pd–Te": 2.68, "Sc–Te": 2.81, "Nd–Te": 3.13}, "neighbours": {"Nd": "7 Te (6 at 3.13 to 3.25 and 1 at 3.90 Å) and 3 Pd (1 at 3.33 and 2 at 3.49 Å) [1 more Te at 4.26 Å]", "Pd": "4 Te (1 at 2.68, 2 at 2.76 and 1 at 2.95 Å), 2 Pd at 2.90 Å, 2 Sc at 3.31 Å and 3 Nd (1 at 3.33 and 2 at 3.49 Å) [PdTe₄ tetrahedron, angles 97 to 119°]", "Sc": "6 Te at 2.81 to 3.07 Å and 2 Pd at 3.31 Å [ScTe₆ octahedron, angles 81 to 104°]", "Te1": "1 Pd at 2.68 Å, 2 Sc at 2.89 Å and 2 Nd at 3.19 Å", "Te2": "3 Sc (2 at 2.94 and 1 at 3.07 Å) and 2 Nd at 3.25 Å", "Te3": "3 Pd (2 at 2.76 and 1 at 2.95 Å), 1 Sc at 2.81 Å and 3 Nd (2 at 3.13 and 1 at 3.90 Å)"}, "lowest_mixture_of_other_formulas": [{"formula": "NdScTe3", "space_group": "Cmcm", "share_of_atoms": 0.682, "formation_energy_eV_per_atom": -1.598, "structure_is_from": "OQMD"}, {"formula": "Sc2Pd8Te", "space_group": "P4/mmm", "share_of_atoms": 0.167, "formation_energy_eV_per_atom": -0.74, "structure_is_by_analogy": true}, {"formula": "Nd2Te3", "space_group": "Pnma", "share_of_atoms": 0.076, "formation_energy_eV_per_atom": -1.743, "structure_is_from": "the Materials Project"}, {"formula": "Pd3Te2", "space_group": "R32", "share_of_atoms": 0.076, "formation_energy_eV_per_atom": -0.389, "structure_is_from": "OQMD"}], "energy_above_that_mixture_meV_per_atom": -2}, "structure": {"cell": {"a": 7.861, "b": 4.15, "c": 10.002, "beta": 102.96}, "sites": [["Nd", "2e", 0.2108, 0.25, 0.2955], ["Pd", "2e", 0.0854, 0.25, 0.5925], ["Sc", "2e", 0.6855, 0.25, 0.179], ["Te", "2e", 0.0742, 0.25, 0.8587], ["Te", "2e", 0.5857, 0.25, 0.8642], ["Te", "2e", 0.7094, 0.25, 0.464]], "relaxed_in": "r²SCAN+rVV10", "before_relaxation": {"source": "a calculated one from the Alexandria database", "space_group": "P2_1/m", "cell": {"a": 7.909, "b": 4.165, "c": 10.071, "beta": 102.68}, "sites": [["Nd", "2e", 0.2067, 0.25, 0.2933], ["Pd", "2e", 0.0878, 0.25, 0.5938], ["Sc", "2e", 0.6847, 0.25, 0.1812], ["Te", "2e", 0.0758, 0.25, 0.8606], ["Te", "2e", 0.5867, 0.25, 0.8652], ["Te", "2e", 0.7087, 0.25, 0.4658]]}}, "notes_on_the_results": {"notes": ["The states at the Fermi level are averaged over about 0.1 eV. Its bands overlap so little that this average may be what gives it most of them, so they and the Sommerfeld coefficient are only rough.", "Through its 7 Te, Nd shares faces with 2 Nd and 1 Sc, edges with 2 Nd, 3 Pd and 1 Sc, and corners with 5 Pd and 8 Sc. Through its 4 Te, Pd shares edges with 3 Nd, 2 Pd and 2 Sc, and corners with 5 Nd, 2 Pd (Pd–Te–Pd 97°) and 1 Sc. Through its 6 Te, Sc shares a face with 1 Nd, edges with 1 Nd, 2 Pd and 4 Sc, and corners with 8 Nd and 1 Pd.", "The formation energy is relative to double hcp Nd, fcc Pd (ferromagnetic in r²SCAN+rVV10, unlike the real metal; the moments lower that metal by about 10 meV per Pd atom), hcp Sc (ferromagnetic in r²SCAN+rVV10, unlike the real metal; the moments lower that metal by about 40 meV per Sc atom) and trigonal Te.", "No lower state came from starting with parallel spins.", "It has no gap, as the valence and conduction bands overlap, by at least 0.16 eV.", "In VASP's r²SCAN it has no gap with spin–orbit coupling, as the valence and conduction bands overlap by at least 0.14 eV. Without it there is none, as they overlap by at least 0.16 eV. The two overlaps come from different k-points, so a change in them needn't all be the coupling's.", "Its bands, in r²SCAN+rVV10, touch or overlap only slightly, and that functional can close a real gap."], "on_the_method": {"known_error": "On compounds with a large volume per atom in our tests, it missed measured formation enthalpies by 0.06 eV per atom and volumes by 1.7% on average. Its competing phases and elements may have used any of our builds. Put on one zero, their energies agreed within 0.13 meV per atom in nine of ten, but about one magnetic run in fifty ended in another state."}}, "run_times": {"relaxation_and_ground_state": ["The learned potential PET-OMat, first guess at the structure, which DFT may not use (12 atoms): 10 s on 4 vCPUs (Intel Xeon).", "Our DFT code, r²SCAN+rVV10 single point (12 atoms, 30 k-points, spin-polarised): 27 s on 4 vCPUs (Intel Xeon).", "Our DFT code, r²SCAN+rVV10 single point, 4 runs (12 atoms): from 6 s (100 k-points, light settings) to 23 s (100 k-points, spin-polarised, light settings) on 16 vCPUs, summing to 61 s.", "Our DFT code, r²SCAN+rVV10 relaxation (12 atoms, 120 k-points, 6 steps): 27 s on 16 vCPUs (Intel Xeon).", "Our DFT code, r²SCAN+rVV10 single point with band energies, 3 runs (12 atoms, 140 k-points): from 8 s (bands at 25 k-points) to 35 s (bands at 222 k-points) on 16 vCPUs, summing to 52 s."]}}